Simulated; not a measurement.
{"formula": "SrThF6", "space_group": "Fm-3m", "property": "orbital make-up of the electronic states", "method": {"name": "r²SCAN, with Löwdin's projections of the states", "program": "our DFT code", "known_error": "In our tests on 61 crystals, our DFT code and VASP agreed within 0.05 eV on a centre and 1 point on a share nine times in ten, but another choice of orbitals often changes a share by 10 to 60% of itself, and typically moves a centre by 0.1 eV, or by 0.3 for an early metal's d and 0.7 for a metal's p."}, "notes": ["Our DFT code projects the states on free atoms' orbitals, made orthogonal by Löwdin's method, and our own script averages over energy, so counts and shares are approximate.", "A shell's centre is the mean energy of the middle 80% of its filled states, over all its element's atoms, and its marks are the means around their 10% and 90% points. Its count includes its share of the bonds, so a formally empty shell has one too.", "What a shell has below the lowest energy that is counted, as in the 2s bands of N, O and F, is left out, so its count can be short.", "Energies are from the valence-band top, and states are counted down to −12 eV. A shell may have gaps between its marks, so its centre is a mean and needn't be a level. Weight in a distant band can pull a mark far out, and the centre too.", "The shares of the highest filled and the lowest empty state are means over any states that are degenerate with them. Those within 0.3 eV can differ, since a flatter band nearby can outweigh that state.", "In reality the 5f states of Th are much changed by spin–orbit coupling and by correlation, which are left out, so their figures are only a rough guide.", "The rest of the states lies in shells that aren't named, such as most elements' outer s, or in no orbital, as between the atoms. At the lowest empty state it is so large that the named shells are a poor description. Most metals' empty p shells aren't projected on, so their neighbours' counts and shares take in part of that weight.", "The empty d shell of Sr is projected on for the shares, and not for the counts.", "The d shells of Sr and Th are wide enough to take in part of the neighbours' states, so their weight in the filled states can be too high.", "The f shell of Th is empty in the free atom, so its count is mixed in from other states, and its weight in the filled states depends much on the projection.", "r²SCAN puts the empty f levels of Th too low, so their share of the lowest empty states can be too high.", "These states are calculated without spin–orbit coupling, which would split Th 5f and Th 6d.", "The remaining notes are on the crystal's structure and ground state.", "The gap of a halide in r²SCAN is typically 25 to 35% too narrow, by our tests.", "With spin–orbit coupling a gap in r²SCAN is usually too narrow, so it needn't be nearer the real one than the gap without."], "caution": "The crystal's structure or ground state is in some doubt; see the notes after the results.", "structure": {"cell": {"a": 9.311}, "sites": [["Sr", "4a", 0, 0, 0], ["Th", "4b", 0.5, 0.5, 0.5], ["F", "24e", 0.2596, 0, 0]], "relaxed_in": "r²SCAN", "starting_structure": "a calculated one from the Alexandria database"}, "values": {"filled_shells": {"Th 6d": {"electrons_per_atom": 1.1, "centre_eV": -1.48, "lower_mark_eV": -2.2, "upper_mark_eV": -1.1}, "Th 5f": {"electrons_per_atom": 0.6, "centre_eV": -0.81, "lower_mark_eV": -1.1, "upper_mark_eV": -0.3}, "F 2p": {"electrons_per_atom": 5.6, "centre_eV": -0.82, "lower_mark_eV": -1.8, "upper_mark_eV": -0.2}}, "shares_within_0.3_eV_of_the_valence_band_top_percent": {"F 2p": 92, "Th 5f": 1, "Sr 4d": 1, "the rest": 6}, "shares_within_0.3_eV_of_the_conduction_band_bottom_percent": {"Th 5f": 91, "the rest": 9}, "shares_of_the_highest_filled_state_percent": {"F 2p": 90, "Th 5f": 2, "the rest": 8}, "shares_of_the_lowest_empty_state_percent": {"the rest": 100}}, "ground_state": {"method": "r²SCAN", "program": "our DFT code", "energy_above_hull_meV_per_atom": 153, "magnetic_order": "none"}, "notes_on_the_results": {"notes": ["The remaining notes are on the crystal's structure and ground state.", "The crystal lies 153 meV per atom above another structure of this formula, one from our own calculations in space group Cmmm."]}, "run_times": {"this_property": ["Our DFT code, r²SCAN single point with density of states, 2 runs (8 atoms, 5×5×5 k-mesh, 11×11×11 k-mesh for the density of states): 7 to 8 s each on 16 vCPUs (Intel Xeon).", "Of these, the runs added for the analysis of the shells (methods run: r²SCAN) used 1.9 vCPU-minutes.", "Of these, the runs added for the analysis of the band edges (methods run: r²SCAN) used 2.1 vCPU-minutes.", "A calculation may also rest on runs that weren't added for it."]}}